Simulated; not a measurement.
{"formula": "LaAlH6", "space_group": "R-3m", "property": "electronic permittivity and Born charges", "method": {"name": "HSE06 perturbation theory, with the ions held, on the structure from r²SCAN", "program": "dft", "known_error": "In our tests of HSE06 on 19 crystals without moments, the electronic permittivity was typically 2% from the measured one, and at worst 35% too low."}, "notes": ["The indices and the reflectance, at normal incidence, hold well below the gap and above the vibrations, and the polarisability is by Clausius and Mossotti's relation. A single permittivity is a mean over directions, and the single index and the reflectance follow from the mean electronic permittivity. The principal indices are listed lowest first, and the birefringence is their spread.", "Tensors have x along a and y in the plane of a and b, and a Born tensor is that of the atom at its site's listed position, with a row for each direction of the field.", "The remaining notes are on the crystal's structure and ground state.", "The gap in r²SCAN is typically 20 to 30% too narrow, by our tests."], "caution": "Some of these results are doubtful; see the notes after them.", "values": {"electronic_permittivity": 5.42, "refractive_index": 2.33, "principal_refractive_indices": [2.314, 2.314, 2.353], "birefringence": 0.038, "reflectance_below_the_gap": 0.159, "electronic_polarisability_Å3_per_formula_unit": 11.0, "electronic_permittivity_tensor": [[5.36, 0, 0], [0, 5.36, 0], [0, 0, 5.54]], "born_charges_e": [{"site": "La", "mean": 3.95, "tensor": [[3.9, 0, 0], [0, 3.9, 0], [0, 0, 4.04]]}, {"site": "Al", "mean": 2.45, "tensor": [[2.24, 0, 0], [0, 2.24, 0], [0, 0, 2.87]]}, {"site": "H", "mean": -1.07, "tensor": [[-1.24, 0.37, -0.03], [0.37, -0.81, 0.02], [0.07, -0.04, -1.15]]}]}, "structure": {"cell": {"a": 6.522, "c": 6.298}, "sites": [["La", "3a", 0, 0, 0], ["Al", "3b", 0, 0, 0.5], ["H", "18h", 0.1175, 0.8825, 0.6741]], "relaxed_in": "r²SCAN", "starting_structure": "a calculated one from the Materials Project"}, "ground_state": {"method": "r²SCAN", "program": "dft", "energy_above_hull_meV_per_atom": 0, "magnetic_order": "none"}, "notes_on_the_results": {"notes": ["The structure's stability wasn't tested in HSE06. In r²SCAN a vibration at Γ is imaginary, at 143i cm⁻¹."]}, "run_times": {"this_property": ["HSE06 single point (8 atoms, 54 k-points): 5 s on 16 vCPUs (AMD EPYC).", "HSE06 DFPT permittivity and Born charges with their ground state (8 atoms, 54 k-points, further k-points of its own for the field's response): 17 s on 16 vCPUs (AMD EPYC).", "Together these used 5.9 vCPU-minutes."]}}